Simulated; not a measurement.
{"formula": "La2SnS5", "space_group": "Pbam", "property": "point defect", "of": {"defect": "interstitial H"}, "method": {"name": "HSE06 supercell at one k-point, with the atoms held where r²SCAN left them after a search in PBEsol, and corrected for its size", "program": "VASP 6.6.1, with our DFT code for the band gap and the permittivities, and pydefect 0.10.1 for the correction", "known_error": "Hydrogen's levels were 0.09 eV from measured ones on average in eight semiconductors."}, "notes": ["Only its likeliest places were calculated, so a lower one may have been missed. Only the nearest neighbours are listed, so longer bonds may be left out.", "A shallow level's depth isn't the hybrid's own, since the model takes its mass and permittivity from the study in r²SCAN."], "caution": "Some of these results are doubtful; see the notes after them.", "values": {"host_band_gap_eV": 0.59, "stable_charges": [1, 0], "transition_levels": [{"charges": "+1/0", "above_valence_band_eV": 0.59, "below_conduction_band_eV": 0.0, "kind": "shallow donor"}]}, "structure": {"cell": {"a": 7.978, "b": 11.352, "c": 4.024}, "sites": [["La", "4g", 0.0742, 0.3312, 0], ["Sn", "2b", 0, 0, 0.5], ["S", "2d", 0, 0.5, 0.5], ["S", "4g", 0.1867, 0.0697, 0], ["S", "4h", 0.1431, 0.7987, 0.5]], "relaxed_in": "r²SCAN", "starting_structure": "a calculated one from the Materials Project"}, "ground_state": {"method": "r²SCAN", "program": "our DFT code", "energy_above_hull_meV_per_atom": 0, "magnetic_order": "none"}, "notes_on_the_results": {"notes": ["Charges from +1 to −1 were calculated, in a supercell of 64 atoms whose images lie 11.3 Å apart. There, at one mean-value k-point, away from Γ, VASP relaxed eleven defect structures with PBEsol, and then, with r²SCAN, the best at each charge that the defect held. A relaxation stops, often at its first step in the second functional, once it is predicted to gain under 4 meV more in the first or 8 meV in the second, and that gain is counted. One that runs out of steps may have up to 50 meV left. The size correction (after Kumagai and Oba) uses a static permittivity of 22 to 27 by axis, from our DFT code's perturbation theory with r²SCAN. That functional gives this crystal a direct gap of only 0.31 eV, so the permittivity is a rough one, from a coarse k-mesh that avoids the points of high symmetry.", "VASP then ran HSE06 on two of the defect's structures and on the perfect cell, with the atoms held. Those are the states that were stable in r²SCAN or might become so, and the hybrid hasn't tested any other charge. The valence-band top is the perfect cell's highest level, moved by r²SCAN's step from its k-point to the true top, and the gap of 0.6 eV is HSE06's by our DFT code. These values leave out spin–orbit coupling, which hardly changes the ground state's gap.", "As the Fermi level rises through the gap, the defect's charge goes from +1 to 0. (+1/0) is shallow: no deeper state of its electron was found, and a hydrogen-like model with a calculated band mass of 0.21 free-electron masses binds it by under 0.01 eV. No negative state was found to be stable in the gap.", "Counting from the valence-band top, the study from r²SCAN's energies, in the same gap, has (+1/0) shallow, under 0.01 eV from the conduction-band bottom by a hydrogen-like model.", "At a charge of +1, it has 1 S at 1.36 Å.", "In HSE06 some of the charge is in a band at a charge of 0, so that state is left out.", "These further numbers aren't settled. A state at a charge of 0 isn't counted, since some of the charge is in a band. If it is counted, then by HSE06's own states, at +1 and 0, (+1/0) lies 0.52 eV inside the conduction band. The energy of so spread an electron depends on the cell. At its one k-point, the perfect crystal's lowest empty level lies 0.76 eV above the conduction-band bottom, and the electron gains up to 0.09 eV by exchange with itself.", "The remaining notes are on the crystal's structure and ground state.", "In r²SCAN, a gap as narrow as this crystal's is often half the real one, or less."]}, "run_times": {"this_property": ["Our DFT code, r²SCAN single point (16 atoms, 24 k-points): 13 s on 4 vCPUs (AMD EPYC).", "Our DFT code, HSE06 single point with band energies, 2 runs (16 atoms, 48 k-points): 2.0 min (bands at 1 k-point) and 2.6 min (bands at 4 k-points) on 32 vCPUs (AMD EPYC).", "Our DFT code, r²SCAN single point with band energies (16 atoms, 72 k-points, bands at 4 k-points): 24 s on 4 vCPUs (AMD EPYC).", "Our DFT code, r²SCAN DFPT permittivity and Born charges with their ground state (16 atoms, 30 k-points): 2.5 min on 16 vCPUs (AMD EPYC).", "Our DFT code, r²SCAN DFPT Γ-point phonons with their ground state (16 atoms, 30 k-points): 21 min on 16 vCPUs (AMD EPYC).", "pydefect, finite-size charge corrections, 12 runs: 2 to 3 s each on 4 vCPUs (AMD EPYC), summing to 33 s.", "Its runs, timed or not, include those on the perfect crystal, and the semilocal search for the defect's structures."]}}